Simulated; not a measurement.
{"formula": "SrAuSb", "space_group": "I4_1md", "property": "band gap", "method": {"name": "HSE06, without phonons or spin–orbit coupling, but for the values that name the coupling", "program": "dft", "known_error": "In our tests HSE06 closed several narrow gaps, of up to 0.3 eV, and an optical one of 0.75 eV. A zero can also be false where the real crystal has a lower symmetry."}, "structure": {"cell": {"a": 4.571, "c": 16.269}, "sites": [["Sr", "4a", 0, 0, 0], ["Au", "4a", 0, 0, 0.4189], ["Sb", "4a", 0, 0, 0.5842]], "relaxed_in": "r²SCAN+rVV10", "starting_structure": "a calculated one from the Alexandria database"}, "values": {"band_gap_eV": 0.0, "band_gap_with_spin_orbit_eV": 0.0}, "ground_state": {"method": "r²SCAN+rVV10", "program": "dft", "energy_above_hull_meV_per_atom": 75, "band_gap_eV": 0.0, "band_gap_with_spin_orbit_eV": 0.0, "magnetic_order": "none"}, "notes_on_the_results": {"notes": ["The valence and conduction bands overlap, by at least 0.34 eV.", "When HSE06 is made self-consistent with spin–orbit coupling, any gap is still under 0.05 eV.", "The remaining notes are on the crystal's structure and ground state.", "The crystal lies 75 meV per atom above another structure of this formula, in space group P6_3/mmc."]}, "run_times": {"this_property": ["HSE06 single point with band energies (6 atoms, 147 k-points, bands at 7 k-points): 35 s on 16 vCPUs (Intel Xeon).", "HSE06+SOC single point with band energies (6 atoms, 147 k-points, bands at 2 k-points): 2.4 min on 32 vCPUs (Intel Xeon).", "Together these used 85 vCPU-minutes."]}}